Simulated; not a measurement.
{"formula": "CsRbBe2Br6", "space_group": "C2/c", "property": "band gap", "method": {"name": "HSE06, without phonons or spin–orbit coupling, but for the values that name the coupling", "program": "dft"}, "notes": ["HSE06's band edges were sought on its k-mesh, at points where the ground state's bands lie at or near their edges, and where its own levels pointed to a narrower gap. So a place that symmetry doesn't fix is usually taken from those bands, and is only rough.", "Coordinates of k are in the reciprocal axes of the conventional cell."], "values": {"band_gap_eV": 5.67, "gap_type": "indirect", "valence_top_at": "near k = (0.7, 0, −0.66)", "conduction_bottom_at": "Γ", "least_direct_gap_eV": 5.71, "least_direct_gap_at": "Γ", "band_gap_with_spin_orbit_eV": 5.64}, "structure": {"cell": {"a": 12.604, "b": 12.805, "c": 9.969, "beta": 113.35}, "sites": [["Cs", "4e", 0, 0.1434, 0.25], ["Rb", "4e", 0, 0.6061, 0.25], ["Be", "8f", 0.2462, 0.1081, 0.6838], ["Br", "8f", 0.0993, 0.3914, 0.133], ["Br", "8f", 0.1597, 0.2487, 0.6175], ["Br", "8f", 0.1859, 0.0279, 0.0642]], "relaxed_in": "r²SCAN+rVV10", "starting_structure": "a calculated one from the Alexandria database"}, "ground_state": {"method": "r²SCAN+rVV10", "program": "dft", "energy_above_hull_meV_per_atom": 71, "band_gap_eV": 4.99, "magnetic_order": "none"}, "notes_on_the_results": {"notes": ["The gap with spin–orbit coupling is HSE06's, less the 0.03 eV that the coupling takes from the gap in r²SCAN on this structure."], "on_the_method": {"known_error": "In our tests on ten ionic halides to which it gave 4 to 6 eV, HSE06 was 1.1 to 2.6 eV narrower than the measured band gap."}}, "run_times": {"this_property": ["HSE06 single point with band energies (20 atoms, 9 k-points, bands at 6 k-points): 30 s on 16 vCPUs (Intel Xeon).", "r²SCAN single point (20 atoms, 12 k-points): 8 s on 4 vCPUs (Intel Xeon).", "r²SCAN single point (20 atoms, 60 k-points): 13 s on 16 vCPUs (Intel Xeon).", "r²SCAN single point with band energies, 2 runs (20 atoms, 12 k-points): 11 s (bands at 31 k-points) and 16 s (bands at 60 k-points) on 16 vCPUs (Intel Xeon).", "r²SCAN+SOC single point with band energies (20 atoms, 12 k-points, with a search for the band edges over many further k-points): 31 s on 16 vCPUs (Intel Xeon).", "Together these used 27 vCPU-minutes.", "Of these, the runs added for a study of the band edges with spin–orbit coupling (methods run: r²SCAN, r²SCAN+SOC) used 19 vCPU-minutes.", "A calculation may also rest on runs that weren't added for it."]}}